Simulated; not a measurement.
{"material": "amorphous SiO₂/largely crystalline HfO₂ with an oxide layer of 75% Ac and 25% Pb", "family": "dipole layers between amorphous silica and largely crystalline hafnia", "design": {"dopant": "Pb", "codopant": "Ac", "share": 75}, "added_cations_1e14_per_cm2": {"Ac": 5.44, "Pb": 1.81}, "method": "Learned potentials made this structure. NEP89 quenched the two films, and PET-MAD relaxed them, and then, with every mass set to 25 u, melted the middle of the stack at 5000 K, held it at 3200 K for 4.5 ps, cooled it to 1400 K in 9 ps and then to 100 K, and relaxed it. r²SCAN at 500 eV (PAW, Γ point, dipole correction) then relaxed it for up to 12 steps, towards 0.12 eV/Å. Atoms tagged 0 stayed where the potentials put them, and those tagged 2 moved as one body. The undoped stacks' and crystalline oxides' values were calculated beforehand in the DFT code, with the same PAW files. A threshold shift is the vacuum step of a blank, which is the same stack with a layer of HfO₂, less this stack's.", "check_against_measurements": "This method missed its check: for six elements, differences between mean shifts were 0.32 V off, where 0.25 was allowed and predicting no change gives 0.44. That supports a large change's direction, and not its size. The other quantities are unchecked. No measured shift was compared for Ac. No measured shift was compared for Pb.", "limits": "There is no silicon channel, gate metal or fixed charge, and the layer was put at the interface by hand. The potentials have no explicit long-range electrostatics. PET-MAD's energies favour large dipoles more than r²SCAN's do, so it probably exaggerates differences between layers. The slab's free faces can set its gap. The melt's height is fixed by an assumed volume for each oxide, which the added thickness mostly repeats.", "note": "This is one small glass. Its step scatters from glass to glass by 0.6 to 1.2 V, depending on the layer, so only the mean of many is a prediction. A state's shares are as the DFT code divides it among the atoms, and another division would give other shares.", "zero_of_the_shifts": "The blank only adds HfO₂ to HfO₂, which should shift nothing, yet its vacuum step lies 0.26 ± 0.05 V from that of the stack with no layer, for an unknown cause. So the zero of these shifts is unsure by about that much, and those from the blank were mostly more negative than the measured ones.", "threshold_shift_of_all_cells_V": {"mean": -0.815, "standard_error": 0.072, "cells": 127, "mean_from_the_stack_with_no_layer": -0.549}, "r2SCAN": {"vacuum_step_hafnia_less_silica_eV": -0.891, "slab_gap_eV": 1.005, "highest_filled_state_shares": {"O": 0.85, "Si": 0.02, "Hf": 0.01, "Ac": 0.01, "Pb": 0.1}, "lowest_empty_state_shares": {"O": 0.61, "Si": 0.0, "Hf": 0.03, "Ac": 0.02, "Pb": 0.34}, "threshold_shift_V": 0.143, "largest_force_left_eV_per_angstrom": 0.478, "dopants": {"Ac": {"effective_coordination_number": 6.11, "oxygen_bond_angstrom": 2.562, "share_of_its_oxygens_on_Si": 0.35, "share_of_its_oxygens_on_Hf": 0.69}, "Pb": {"effective_coordination_number": 3.42, "oxygen_bond_angstrom": 2.159, "share_of_its_oxygens_on_Si": 0.29, "share_of_its_oxygens_on_Hf": 0.71}}, "Si_O_Si_bridges": 42, "oxygens_on_one_Si": 10, "O_O_bonds": 0}, "structure_from_the_learned_potentials": {"cell_angstrom": [10.5, 10.5, 30.0], "elements": "O Si Si O Si Si O O O O O O O O Si Si O Si O O Si O Si O O O O O O O O O Si Si Si Si O Si O O O O O O O O O Si Si Si O O Si O Si Si Si O O Si O Si O O O O O O O O Si O O O O Hf O Hf Hf O O Hf O O Hf O O O O O O O O O Hf O O O O Hf Hf O Hf Hf Hf O O Hf O Hf O O Hf Hf Hf O Hf O Hf Hf O Hf O O O O O O O O O O O O Hf O O Hf O O Hf Hf O O Ac Ac O O O Pb O O O Ac Ac O Ac O Pb Ac O O O", "tags": "0011110101001001111010101000011110000011100111111000010001011110000010012121122121112112222211121212122112222122222112121111111221211112222112121111111111111111111", "positions_angstrom": [[3.792, 8.636, 7.781], [7.759, 6.128, 6.048], [9.763, 1.245, 9.636], [7.989, 10.233, 12.122], [10.443, 8.856, 9.055], [1.556, 10.347, 11.126], [2.529, 9.743, 5.851], [4.013, 5.08, 9.951], [0.84, 8.974, 7.655], [9.697, 7.4, 9.106], [9.82, 1.981, 8.183], [0.315, 0.647, 6.163], [0.976, 9.032, 10.328], [5.934, 2.507, 5.757], [5.158, 8.145, 8.522], [6.474, 10.394, 11.648], [9.223, 4.331, 12.379], [3.142, 1.307, 9.153], [6.021, 1.42, 12.152], [5.305, 6.587, 8.139], [2.061, 10.184, 14.39], [7.894, 6.068, 7.659], [5.851, 2.68, 11.1], [7.062, 10.428, 5.711], [6.924, 3.853, 11.414], [6.581, 5.103, 5.599], [7.075, 1.338, 7.909], [5.059, 8.904, 5.474], [7.426, 7.683, 5.638], [4.998, 8.202, 10.087], [3.344, 7.634, 12.12], [6.412, 0.013, 10.027], [8.538, 3.826, 11.041], [0.003, 4.905, 6.186], [1.467, 10.311, 6.936], [2.9, 5.617, 5.98], [6.392, 8.9, 7.779], [5.436, 4.038, 6.065], [1.984, 4.313, 11.607], [5.862, 6.719, 12.158], [8.803, 2.294, 10.472], [0.161, 3.307, 6.033], [8.515, 2.015, 5.86], [4.392, 3.195, 11.652], [1.65, 10.117, 12.722], [0.533, 1.09, 10.688], [2.779, 2.812, 9.589], [8.406, 0.239, 13.655], [6.086, 1.363, 9.178], [7.073, 1.446, 6.291], [10.377, 5.223, 7.785], [4.625, 1.343, 8.489], [3.629, 8.592, 6.145], [8.785, 4.932, 9.868], [6.535, 8.962, 6.14], [9.963, 1.967, 6.563], [4.356, 5.309, 8.404], [1.576, 1.167, 14.825], [9.2, 5.596, 5.465], [3.211, 3.885, 10.726], [2.983, 0.32, 10.455], [4.856, 7.886, 11.702], [9.448, 10.167, 9.225], [1.372, 5.433, 5.512], [4.016, 4.548, 5.393], [2.956, 5.472, 7.606], [5.168, 4.098, 7.68], [2.117, 0.875, 8.01], [8.993, 9.411, 14.367], [3.246, 7.139, 5.573], [9.157, 5.873, 8.638], [9.294, 1.542, 13.564], [4.328, 7.454, 24.607], [0.443, 3.759, 15.732], [0.831, 10.268, 24.562], [5.812, 6.872, 20.119], [3.084, 3.682, 15.531], [0.83, 3.648, 23.072], [4.331, 8.9, 23.085], [9.238, 5.187, 19.446], [6.082, 5.063, 22.59], [2.422, 7.792, 20.156], [3.584, 6.312, 16.147], [5.459, 7.501, 18.379], [4.329, 3.647, 23.074], [1.147, 6.282, 20.482], [2.826, 4.094, 18.473], [6.082, 10.313, 22.6], [0.829, 5.014, 24.547], [7.828, 10.267, 24.561], [7.832, 5.014, 24.547], [2.58, 5.062, 22.591], [7.868, 3.454, 21.011], [5.141, 1.326, 20.233], [3.41, 0.372, 20.515], [7.827, 2.21, 24.603], [6.064, 4.052, 14.932], [7.827, 7.454, 24.605], [6.422, 7.56, 15.182], [6.079, 6.31, 24.177], [0.032, 10.3, 19.649], [4.328, 2.208, 24.605], [0.83, 8.901, 23.087], [2.542, 4.663, 20.334], [7.542, 9.046, 15.745], [2.58, 2.533, 22.79], [9.58, 7.787, 22.795], [7.83, 8.901, 23.086], [9.578, 10.314, 22.605], [6.056, 3.236, 20.309], [6.079, 7.787, 22.794], [2.579, 10.314, 22.602], [9.579, 6.308, 24.177], [9.578, 1.066, 24.186], [2.579, 6.309, 24.177], [2.17, 8.156, 18.262], [9.555, 6.801, 20.436], [0.83, 2.21, 24.601], [9.658, 3.121, 20.062], [6.079, 1.062, 24.184], [4.054, 8.966, 20.89], [0.346, 8.361, 17.094], [1.232, 5.654, 13.883], [4.505, 1.895, 16.83], [0.892, 3.585, 20.949], [3.672, 10.174, 14.613], [9.223, 1.17, 19.989], [9.579, 2.535, 22.791], [4.334, 10.266, 24.558], [9.992, 8.26, 19.151], [4.331, 5.013, 24.547], [6.035, 5.054, 19.449], [8.938, 8.107, 16.702], [1.659, 1.022, 19.856], [1.888, 5.325, 15.65], [9.58, 5.062, 22.589], [6.078, 2.534, 22.79], [7.828, 3.649, 23.072], [2.58, 7.788, 22.795], [4.176, 3.642, 21.0], [5.519, 0.921, 18.174], [2.58, 1.064, 24.184], [7.683, 7.463, 20.768], [0.83, 7.454, 24.606], [0.556, 3.035, 13.47], [1.727, 2.06, 17.203], [1.066, 9.066, 21.002], [6.332, 9.989, 17.098], [0.357, 10.36, 17.699], [1.4, 6.618, 11.937], [7.015, 0.412, 14.565], [3.801, 6.328, 20.397], [5.454, 9.335, 12.272], [4.921, 1.856, 14.499], [7.091, 5.733, 13.761], [1.496, 9.0, 15.395], [4.096, 8.535, 16.674], [6.495, 2.668, 18.46], [9.329, 4.816, 17.063], [4.933, 4.58, 17.096], [10.217, 3.084, 18.192], [0.584, 6.312, 16.889], [3.767, 10.441, 18.567]]}, "structure_after_r2SCAN": {"cell_angstrom": [10.5, 10.5, 30.0], "elements": "O Si Si O Si Si O O O O O O O O Si Si O Si O O Si O Si O O O O O O O O O Si Si Si Si O Si O O O O O O O O O Si Si Si O O Si O Si Si Si O O Si O Si O O O O O O O O Si O O O O Hf O Hf Hf O O Hf O O Hf O O O O O O O O O Hf O O O O Hf Hf O Hf Hf Hf O O Hf O Hf O O Hf Hf Hf O Hf O Hf Hf O Hf O O O O O O O O O O O O Hf O O Hf O O Hf Hf O O Ac Ac O O O Pb O O O Ac Ac O Ac O Pb Ac O O O", "tags": "0011110101001001111010101000011110000011100111111000010001011110000010012121122121112112222211121212122112222122222112121111111221211112222112121111111111111111111", "positions_angstrom": [[3.792, 8.636, 7.781], [7.759, 6.128, 6.048], [9.799, 1.235, 9.63], [8.1, 10.157, 12.148], [10.465, 8.839, 9.062], [1.604, 10.341, 11.093], [2.529, 9.743, 5.851], [4.033, 5.085, 9.96], [0.84, 8.974, 7.655], [9.701, 7.395, 9.121], [9.82, 1.981, 8.183], [0.315, 0.647, 6.163], [1.018, 9.015, 10.329], [5.934, 2.507, 5.757], [5.158, 8.145, 8.522], [6.591, 10.367, 11.655], [9.357, 4.392, 12.314], [3.148, 1.308, 9.14], [6.191, 1.413, 12.134], [5.305, 6.587, 8.139], [2.112, 10.213, 14.347], [7.894, 6.068, 7.659], [5.97, 2.647, 11.06], [7.062, 10.428, 5.711], [7.004, 3.842, 11.426], [6.581, 5.103, 5.599], [7.075, 1.338, 7.909], [5.059, 8.904, 5.474], [7.426, 7.683, 5.638], [4.958, 8.243, 10.08], [3.529, 7.581, 12.278], [6.489, 0.0, 10.034], [8.611, 3.822, 11.029], [0.003, 4.905, 6.186], [1.467, 10.311, 6.936], [2.9, 5.617, 5.98], [6.392, 8.9, 7.779], [5.436, 4.038, 6.065], [2.09, 4.243, 11.651], [6.075, 6.764, 12.005], [8.862, 2.291, 10.474], [0.161, 3.307, 6.033], [8.515, 2.015, 5.86], [4.489, 3.128, 11.587], [1.761, 10.163, 12.688], [0.582, 1.087, 10.673], [2.797, 2.82, 9.562], [8.509, 0.32, 13.635], [6.092, 1.316, 9.166], [7.073, 1.446, 6.291], [10.377, 5.223, 7.785], [4.625, 1.343, 8.489], [3.629, 8.592, 6.145], [8.781, 4.912, 9.841], [6.535, 8.962, 6.14], [9.963, 1.967, 6.563], [4.356, 5.309, 8.404], [1.348, 1.034, 14.869], [9.2, 5.596, 5.465], [3.286, 3.847, 10.714], [3.028, 0.321, 10.437], [4.979, 7.89, 11.692], [9.483, 10.16, 9.236], [1.372, 5.433, 5.512], [4.016, 4.548, 5.393], [2.956, 5.472, 7.606], [5.168, 4.098, 7.68], [2.117, 0.875, 8.01], [9.324, 9.643, 14.395], [3.246, 7.139, 5.573], [9.157, 5.873, 8.638], [9.182, 1.732, 13.428], [4.638, 7.23, 24.501], [0.543, 3.874, 15.835], [1.141, 10.044, 24.456], [6.108, 6.878, 20.036], [3.01, 3.437, 15.112], [1.14, 3.424, 22.966], [4.641, 8.676, 22.979], [9.475, 5.156, 19.382], [6.393, 4.839, 22.485], [2.738, 7.62, 20.015], [3.934, 6.229, 15.924], [5.743, 7.315, 18.233], [4.64, 3.423, 22.968], [1.45, 6.078, 20.202], [3.076, 4.034, 18.308], [6.392, 10.089, 22.495], [1.14, 4.789, 24.441], [8.138, 10.043, 24.456], [8.142, 4.79, 24.441], [2.891, 4.838, 22.485], [8.212, 3.31, 20.92], [5.608, 1.198, 20.087], [3.889, 0.221, 20.368], [8.138, 1.986, 24.497], [6.292, 4.203, 14.956], [8.138, 7.23, 24.5], [6.672, 7.71, 15.1], [6.389, 6.085, 24.071], [0.38, 10.09, 19.551], [4.638, 1.984, 24.499], [1.14, 8.677, 22.982], [2.849, 4.499, 20.211], [7.9, 9.058, 15.72], [2.891, 2.309, 22.684], [9.89, 7.563, 22.69], [8.14, 8.676, 22.98], [9.889, 10.089, 22.5], [6.386, 3.17, 20.245], [6.389, 7.562, 22.688], [2.89, 10.09, 22.497], [9.889, 6.084, 24.071], [9.888, 0.842, 24.08], [2.89, 6.085, 24.071], [2.484, 8.178, 18.176], [9.931, 6.881, 20.401], [1.14, 1.986, 24.496], [9.975, 2.826, 20.147], [6.39, 0.838, 24.078], [4.395, 8.787, 20.729], [0.667, 8.336, 16.913], [1.412, 5.715, 13.859], [4.833, 2.049, 16.781], [1.242, 3.369, 20.862], [3.695, 10.447, 14.686], [9.569, 0.934, 19.978], [9.889, 2.31, 22.686], [4.644, 10.042, 24.453], [10.193, 8.129, 18.923], [4.641, 4.789, 24.442], [6.414, 5.037, 19.504], [9.316, 7.852, 16.429], [2.03, 0.683, 19.848], [2.278, 5.253, 15.475], [9.891, 4.838, 22.484], [6.388, 2.31, 22.685], [8.139, 3.425, 22.967], [2.891, 7.564, 22.689], [4.458, 3.425, 20.864], [5.9, 0.968, 18.02], [2.89, 0.84, 24.079], [8.032, 7.478, 20.698], [1.14, 7.23, 24.5], [0.651, 2.988, 13.427], [2.164, 1.854, 17.097], [1.135, 8.613, 20.901], [6.758, 9.943, 17.14], [0.609, 10.257, 17.596], [1.612, 6.59, 11.876], [7.134, 0.358, 14.562], [4.112, 6.172, 20.263], [5.533, 9.347, 12.276], [5.148, 2.044, 14.4], [7.343, 5.814, 13.621], [1.732, 8.879, 15.244], [4.453, 8.518, 16.402], [6.886, 2.7, 18.392], [10.228, 4.81, 17.464], [5.381, 4.691, 17.176], [10.618, 2.904, 18.286], [1.125, 6.269, 16.921], [4.151, 10.46, 18.394]]}, "run_times": ["melt and quench of 2 cells with the learned potential PET-MAD, 64 runs (163 atoms): 2,033 to 6,212 s each on 4 vCPUs (AMD EPYC, Intel Xeon).", "r²SCAN relaxation, 128 runs (163 atoms): 341 to 1,994 s each on 16 vCPUs (AMD EPYC, Intel Xeon).", "HSE06 single point, 4 runs (163 atoms): 802 to 1,280 s each on 16 vCPUs (AMD EPYC, Intel Xeon)."]}